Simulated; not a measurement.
{"formula": "Ba2OF2", "space_group": "P4_2/mcm", "property": "effective masses", "method": {"name": "r²SCAN without spin–orbit coupling or phonons, as the bare bands' conductivity masses, averaged over each edge's carriers at 300 K", "program": "The DFT code and BoltzTraP2 26.3.1", "known_error": "We have no test on bands as narrow as its holes', whose masses depend strongly on the functional, and whose real carriers often hop as small polarons, while in our tests the electrons' masses of 12 semiconductors were 8% off HSE06's."}, "notes": ["A carrier's mass is the harmonic mean over directions.", "The distance to the next band is the least at one k-point, among the states within 0.1 eV of the edge.", "The remaining notes are on the crystal's structure and ground state.", "The gap in r²SCAN is typically 20 to 30% too narrow, by our tests."], "values": {"electron_mass_mₑ": 0.65, "electron_masses_by_direction_mₑ": {"in the ab plane": 0.72, "along c": 0.55}, "electron_density_of_states_mass_mₑ": 0.64, "effective_density_of_conduction_states_at_300_K_per_cm3": 1.3e+19, "conduction_bottom_at": "Γ", "distance_to_the_next_conduction_band_eV": 1.86, "hole_mass_mₑ": 8.2, "hole_masses_by_direction_mₑ": {"in the ab plane": 11, "along c": 5.5}, "hole_density_of_states_mass_mₑ": 11, "effective_density_of_valence_states_at_300_K_per_cm3": 9.5e+20, "valence_top_at": "Z", "distance_to_the_next_valence_band_eV": 0.0}, "structure": {"cell": {"a": 6.295, "c": 6.29}, "sites": [["Ba", "4i", 0.2121, 0.2121, 0], ["O", "2b", 0, 0, 0.25], ["F", "4e", 0, 0.5, 0.25]], "relaxed_in": "r²SCAN", "starting_structure": "a calculated one from the Open Quantum Materials Database"}, "ground_state": {"method": "r²SCAN", "program": "dft", "energy_above_hull_meV_per_atom": 100, "magnetic_order": "none"}, "notes_on_the_results": {"notes": ["Two bands meet at the valence top, to within 5 meV.", "The remaining notes are on the crystal's structure and ground state.", "The crystal's relaxation began in space group P4_2/nmc with 20 atoms in the primitive cell, and ended within 0.03 Å of the higher symmetry of space group P4_2/mcm.", "Another structure of this formula, one from Alexandria in space group Ibam, lies 25 meV per atom below the crystal."]}, "run_times": {"this_property": ["r²SCAN single point with band energies, 2 runs (10 atoms, 36 k-points): 11 s (bands at 30 k-points) and 12 s (bands at 49 k-points) on 4 vCPUs (AMD EPYC).", "r²SCAN single point with band energies, 3 runs (10 atoms, 36 k-points): from 7 s (bands at 167 k-points) to 13 s (bands at 320 k-points) on 16 vCPUs (AMD EPYC), summing to 31 s.", "BoltzTraP2, band interpolation and Boltzmann transport (10 atoms, 7 bands, 206 irreducible k-points): 5 s on 4 vCPUs (AMD EPYC).", "Together these used 10 vCPU-minutes."]}}